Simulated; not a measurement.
{"formula": "BaPtCl4", "space_group": "I-4m2", "property": "electric field gradients and quadrupole couplings", "method": {"name": "r²SCAN+rVV10", "program": "dft", "known_error": "In our tests on 74 crystals, 83 quadrupole couplings of various elements lay typically 10% from the measured ones, and within 25% four times in five, though small ones can be far off."}, "notes": ["The gradients are for atoms at rest. Vzz is the tensor's principal value of largest size. A coupling is the size of eQVzz/h, for the isotope's tabulated quadrupole moment Q (Stone, IAEA, INDC(NDS)-0833, 2021).", "Spin–orbit coupling is left out, which can move the gradients at and beside Pt. In our tests it moved some heavy elements' by next to nothing, and Bi's in Bi₂Se₃ by over half.", "The remaining notes are on the crystal's structure and ground state.", "In our tests on compounds of Rh, Ir, Pd, Pt or Au with oxygen or a halogen, the gap in r²SCAN+rVV10 was typically 30 to 50% narrower than HSE06's, which may itself be too wide.", "With spin–orbit coupling a gap in r²SCAN+rVV10 is usually too narrow, so it needn't be nearer the real one than the gap without."], "structure": {"cell": {"a": 6.97, "c": 7.698}, "sites": [["Ba", "2a", 0, 0, 0], ["Pt", "2c", 0, 0.5, 0.25], ["Cl", "8h", 0.2344, 0.7344, 0.25]], "relaxed_in": "r²SCAN+rVV10", "starting_structure": "a calculated one from the Alexandria database"}, "values": {"sites": {"Ba": {"Vzz_1e21_V_per_m2": -3.61, "asymmetry": 0.0, "isotope": "137Ba", "quadrupole_coupling_size_MHz": 20.6, "highest_NQR_line_MHz": 10.3}, "Pt": {"Vzz_1e21_V_per_m2": null}, "Cl": {"Vzz_1e21_V_per_m2": 19.5, "asymmetry": 0.39, "Vzz_axis": "at right angles to c (towards a neighbouring Pt)", "isotope": "35Cl", "quadrupole_coupling_size_MHz": 38.6, "highest_NQR_line_MHz": 19.8}}}, "ground_state": {"method": "r²SCAN+rVV10", "program": "dft", "energy_above_hull_meV_per_atom": 77, "magnetic_order": "none"}, "notes_on_the_results": {"notes": ["In 10²¹ V/m², Vzz comes out as −14.3 (asymmetry 0.00) at Pt. That isn't given as a value, since it's what is left of large parts that cancel, on which our codes have disagreed.", "By Löwdin's projections, Cl's p orbital along the axis of Vzz holds 1.60 electrons, and the two across it 1.89 each on average. These counts move charge from anions to cations, so they compare only between sites with like neighbours, and to about 0.03 electron. In our tests such counts followed large changes of a gradient, but not always those of about 10%.", "The remaining notes are on the crystal's structure and ground state.", "Another structure of this formula, one built by analogy in space group Pbcn, lies 41 meV per atom below the crystal."]}, "run_times": {"this_property": ["r²SCAN+rVV10 single point with electric field gradients (6 atoms, 192 k-points): 23 s on 4 vCPUs (Intel Xeon).", "r²SCAN+rVV10 single point (6 atoms, 192 k-points): 28 s on 4 vCPUs (Intel Xeon).", "Together these used 3.4 vCPU-minutes."]}}